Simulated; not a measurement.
{"formula": "RbLaVS4", "space_group": "P-1", "property": "relaxed structure and formation energy", "method": {"name": "r²SCAN+rVV10", "program": "dft"}, "notes": ["A learned potential took the relaxation's first steps, and DFT finished it. No distortion of lower symmetry was looked for, except any that an order of spins or orbitals brings, so the crystal may be unstable against one.", "The hull is built from a list of measured and predicted phases of these elements, in the same method. Most of those were relaxed by a learned potential and then loosely by DFT, which in a few left the potential's cell as it was.", "In our tests the cohesive energies of 22 transition metals missed by 0.4 eV per atom on average, and a compound carries its elements' errors in proportion.", "A label such as S1 counts that element's sites, in the structure's order.", "Our list of phases has no other structure of this formula, so none was compared.", "r²SCAN+rVV10 can choose the wrong magnetic order, or give one to a crystal that really has none."], "caution": "Some of these results are doubtful; see the notes after them.", "structure": {"cell": {"a": 6.677, "b": 6.721, "c": 8.969, "alpha": 71.54, "beta": 89.46, "gamma": 86.32}, "sites": [["Rb", "2i", 0.2489, 0.2731, 0.435], ["La", "2i", 0.2217, 0.2292, 0.9512], ["V", "2i", 0.2563, 0.782, 0.8167], ["S", "2i", 0.006, 0.9875, 0.2282], ["S", "2i", 0.23, 0.596, 0.0656], ["S", "2i", 0.2549, 0.5889, 0.6628], ["S", "2i", 0.4983, 0.9982, 0.7916]], "relaxed_in": "r²SCAN+rVV10", "before_relaxation": {"source": "a calculated one from the Alexandria database", "space_group": "P2_1/m", "cell": {"a": 6.81, "b": 6.632, "c": 9.181, "beta": 107.32}, "sites": [["Rb", "2e", 0.2233, 0.25, 0.4353], ["La", "2e", 0.2673, 0.25, 0.9503], ["V", "2e", 0.7194, 0.25, 0.8235], ["S", "2e", 0.9048, 0.25, 0.0648], ["S", "2e", 0.9167, 0.25, 0.673], ["S", "4f", 0.4999, 0.504, 0.7896]]}}, "values": {"formation_energy_eV_per_atom": -1.695, "energy_above_hull_meV_per_atom": 62, "cohesive_energy_eV_per_atom": 4.88, "band_gap_eV": 0.25, "gap_is_direct": false, "least_direct_gap_eV": 0.34, "density_g_per_cm3": 3.52, "volume_Å3_per_atom": 27.21, "magnetic_order": "ferromagnetic", "kind_of_order_is_decided_in_this_method": false, "net_moment_μB_per_formula_unit": 1.0, "dimensions_of_bonding": 3, "is_polar": false, "nearest_neighbours_Å": {"V–S": 2.17, "La–S": 2.93, "Rb–S": 3.34}, "neighbours": {"Rb": "8 S at 3.34 to 3.53 Å", "La": "8 S (7 at 2.93 to 3.15 and 1 at 3.90 Å) and 3 V (1 at 3.55, 1 at 3.57 and 1 at 3.79 Å) [1 more S at 4.05 Å]", "V": "4 S (1 at 2.17, 2 at 2.20 and 1 at 2.21 Å) and 2 La at 3.55 and 3.57 Å [VS₄ tetrahedron, angles 99 to 119°]", "S1 and S4": "1 V at 2.20 to 2.21 Å, 2 La at 2.93 to 2.98 Å and 2 Rb at 3.47 to 3.53 Å", "S2": "1 V at 2.20 Å, 3 La (1 at 2.96, 1 at 3.15 and 1 at 3.90 Å) and 1 Rb at 3.34 Å", "S3": "1 V at 2.17 Å, 1 La at 2.95 Å and 3 Rb (1 at 3.38, 1 at 3.48 and 1 at 3.53 Å)"}, "shortest_distances_of_other_pairs_Å": {"Rb–V": 3.93}, "lowest_mixture_of_other_formulas": [{"formula": "LaVS3", "space_group": "Pnma", "share_of_atoms": 0.476, "formation_energy_eV_per_atom": -1.91, "structure_is_from": "the Materials Project"}, {"formula": "Rb3VS4", "space_group": "Pnma", "share_of_atoms": 0.381, "formation_energy_eV_per_atom": -1.405, "structure_is_from": "the Materials Project"}, {"formula": "LaS2", "space_group": "Pnma", "share_of_atoms": 0.143, "formation_energy_eV_per_atom": -2.184, "structure_is_from": "the Materials Project"}], "energy_above_that_mixture_meV_per_atom": 62}, "notes_on_the_results": {"notes": ["The crystal's relaxation began in space group P2_1/m with 14 atoms in the primitive cell, and didn't keep that symmetry.", "Through its 8 S, La shares edges with 4 La and 4 V, and corners with 2 La. Through its 4 S, V shares edges with 4 La. That count leaves out Rb.", "The formation energy is relative to bcc Rb, double hcp La, bcc V and orthorhombic S₈.", "The magnetic order is undecided, since an order that lay near or below parallel spins in rougher runs has no final run on this structure.", "The band gap is indirect, from the zone-boundary point k = (0.5, 0.5, 0.5) to a point near k = (0.32, 0.15, 0.43). Both edges of the gap belong to the majority spin. The least direct gap within one spin lies at a point near k = (0.36, 0.28, 0.4). Here k is in the reciprocal axes of the conventional cell.", "Calculated moments can open a gap as narrow as this crystal's in one that is really a metal, as r²SCAN's do in TaSe₂, though a real gap may also be wider."], "on_the_method": {"known_error": "On compounds with a large volume per atom in our tests, it missed measured formation enthalpies by 0.06 eV per atom and volumes by 1.7% on average. Its competing phases and elements may have used any of our builds. Put on one zero, their energies agreed within 0.13 meV per atom in nine of ten, but about one magnetic run in fifty ended in another state."}}, "run_times": {"relaxation_and_ground_state": ["The learned potential PET-OMat, first guess at the structure, which DFT may not use (14 atoms): 10 s on 4 vCPUs (Intel Xeon).", "r²SCAN+rVV10 single point, 2 runs (14 atoms): 9 s (36 k-points, light settings) and 23 s (24 k-points, spin-polarised) on 4 vCPUs (Intel Xeon).", "r²SCAN+rVV10 single point, 24 runs (spin-polarised): from 4 s (14 atoms, 48 k-points, light settings) to 59 s (28 atoms, 18 k-points, light settings) on 16 vCPUs, summing to 7.2 min.", "r²SCAN+rVV10 relaxation, 2 runs (spin-polarised): 27 s (14 atoms, 54 k-points, 6 steps) and 2.5 min (28 atoms, 36 k-points, 13 steps) on 16 vCPUs.", "r²SCAN+rVV10 single point with band energies, 3 runs (14 atoms, 120 k-points, spin-polarised): from 21 s (bands at 15 k-points) to 38 s (bands at 197 k-points) on 16 vCPUs (Intel Xeon), summing to 87 s.", "Together these used 3.2 vCPU-hours."]}}